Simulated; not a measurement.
{"formula": "InMo6S8", "space_group": "R-3", "property": "electric field gradients and quadrupole couplings", "method": {"name": "r²SCAN", "program": "dft", "known_error": "In our tests on 74 crystals, 83 quadrupole couplings of various elements lay typically 10% from the measured ones, and within 25% four times in five, though small ones can be far off."}, "notes": ["The gradients are for atoms at rest. Vzz is the tensor's principal value of largest size. A coupling is the size of eQVzz/h, for the isotope's tabulated quadrupole moment Q (Stone, IAEA, INDC(NDS)-0833, 2021). A site's number counts its element's sites in the structure's order.", "Spin–orbit coupling is left out, which can move the gradients at and beside In. In our tests it moved some heavy elements' by next to nothing, and Bi's in Bi₂Se₃ by over half."], "caution": "Some of these results are doubtful; see the notes after them.", "structure": {"cell": {"a": 9.405, "c": 10.905}, "sites": [["In", "3a", 0, 0, 0], ["Mo", "18f", 0.0159, 0.1726, 0.399], ["S", "6c", 0, 0, 0.2317], ["S", "18f", 0.0117, 0.3848, 0.2558]], "relaxed_in": "r²SCAN", "starting_structure": "a calculated one from the Materials Project"}, "values": {"sites": {"In": {"Vzz_1e21_V_per_m2": -22.6, "asymmetry": 0.0, "Vzz_axis": "along c (towards a neighbouring S)", "isotope": "115In", "quadrupole_coupling_size_MHz": 422, "highest_NQR_line_MHz": 70.3}, "Mo": {"Vzz_1e21_V_per_m2": 2.12, "asymmetry": 0.54, "isotope": "95Mo", "quadrupole_coupling_size_MHz": 1.13, "highest_NQR_line_MHz": 0.322}, "S1": {"Vzz_1e21_V_per_m2": 9.16, "asymmetry": 0.0, "isotope": "33S", "quadrupole_coupling_size_MHz": 15.4, "highest_NQR_line_MHz": 7.68}, "S2": {"Vzz_1e21_V_per_m2": -3.88, "asymmetry": 0.2, "isotope": "33S", "quadrupole_coupling_size_MHz": 6.51, "highest_NQR_line_MHz": 3.28}}}, "ground_state": {"method": "r²SCAN", "program": "dft", "energy_above_hull_meV_per_atom": 13, "magnetic_order": "none"}, "notes_on_the_results": {"notes": ["By Löwdin's projections, In's p orbital along the axis of Vzz holds 0.54 electrons, and the two across it 0.40 each on average. These counts move charge from anions to cations, so they compare only between sites with like neighbours, and to about 0.03 electron. In our tests an imbalance of under 0.2 electron followed the gradient poorly.", "At Mo, S1 and S2, a coarser mesh of k-points may change the gradient by up to a quarter, or by 0.04 × 10²¹ V/m² where it is small."]}, "run_times": {"this_property": ["r²SCAN single point with electric field gradients, 2 runs (15 atoms): 7 s (324 k-points) and 14 s (686 k-points) on 16 vCPUs (AMD EPYC).", "r²SCAN single point (15 atoms, 324 k-points): 13 s on 16 vCPUs (AMD EPYC).", "Together these used 9.1 vCPU-minutes."]}}